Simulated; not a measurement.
{"formula": "Pb2ZrTiO6", "space_group": "Cm", "property": "surface energy and band edges", "of": {"face": "(0 0 1)", "terminations": ["Zr, with 2 O at 0.09 Å beneath it as cut", "O, with Pb at 0.11 Å beneath it as cut"]}, "method": {"name": "r²SCAN on a slab", "program": "dft"}, "notes": ["Those differ slightly, which adds to the error of any difference between the runs, and can by itself fail a check.", "The cut breaks 5.8 Zr–O (2.08 Å) bonds per nm², besides 11.6 Pb–O (2.82 Å) contacts, for the two new faces together.", "The slab's two sides differ, so its energy and stress are their means, and any pair of numbers is in the order of the terminations.", "The slab is bare and stoichiometric. A learned potential (PET-OMat) chose its cut.", "The values leave out spin–orbit coupling.", "The remaining notes are on the crystal's structure and ground state.", "In a wide-gap oxide of Ti, V, Nb, Ta, Mo or W, the gap in r²SCAN is typically 0 to 15% below the measured edge of absorption, by our tests.", "With spin–orbit coupling a gap in r²SCAN is usually too narrow, so it needn't be nearer the real one than the gap without."], "caution": "Some of these results are doubtful; see the notes after them.", "values": {"mean_surface_energy_J_per_m2": null, "ionisation_energy_eV": null, "electron_affinity_eV": null}, "structure": {"cell": {"a": 5.962, "b": 5.804, "c": 7.983, "beta": 90.44}, "sites": [["Pb", "2a", 0, 0, 0], ["Pb", "2a", 0.001, 0, 0.5207], ["Zr", "2a", 0.4454, 0, 0.2727], ["Ti", "2a", 0.4693, 0, 0.7731], ["O", "2a", 0.3984, 0, 0.0136], ["O", "2a", 0.4001, 0, 0.5399], ["O", "4b", 0.1559, 0.2506, 0.7797], ["O", "4b", 0.1641, 0.2363, 0.2844]], "relaxed_in": "r²SCAN", "starting_structure": "a calculated one from the Materials Project", "slab": {"atoms": 30, "thickness_A": 23.9, "surface_cell": {"a": 4.16, "b": 4.16, "gamma": 91.5}}}, "ground_state": {"method": "r²SCAN", "program": "dft", "energy_above_hull_meV_per_atom": 29, "magnetic_order": "none"}, "notes_on_the_results": {"notes": ["As cut, the slab has an electric field inside, from a polar cut or from charge that passes between its sides, and it wasn't relaxed. Another termination of this face needn't have one. Such a field tilts a slab's levels, and makes its energy depend on its thickness. So its figures are unreliable, and none is given as a value.", "The remaining notes are on the crystal's structure and ground state.", "The crystal's relaxation began in space group P1 with 10 atoms in the primitive cell, and ended within 0.03 Å of the higher symmetry of space group Cm.", "Another structure of this formula, one from the Materials Project in space group P4mm, lies 8 meV per atom below the crystal."], "on_the_method": {"known_error": "None applies, since it gives no value."}}, "run_times": {"this_property": ["The learned potential PET-OMat, first guess at the structure, which DFT may not use (10 atoms): 11 s on 4 vCPUs (AMD EPYC).", "The learned potential PET-OMat, screening and relaxations of candidate slabs, 6 runs (at most 128 atoms): from 50 s (1 face) to 5.4 min (12 faces) on 16 vCPUs, summing to 13 min.", "r²SCAN single point, 2 runs (30 atoms, cell with vacuum): 38 s (25 k-points) and 2.8 min (169 k-points) on 16 vCPUs (AMD EPYC).", "r²SCAN single point, 5 runs: from 16 s (10 atoms, 108 k-points) to 31 s (20 atoms, 54 k-points) on 4 vCPUs (AMD EPYC), summing to 1.8 min.", "r²SCAN single point, 29 runs: from 9 s (20 atoms, 63 k-points) to 8.4 min (100 atoms, 49 k-points, cell with vacuum) on 16 vCPUs, summing to 48 min.", "r²SCAN relaxation in a fixed cell, 4 runs (9 k-points, cell with vacuum): from 31 s (40 atoms, 8 steps) to 82 s (60 atoms, 9 steps) on 16 vCPUs (AMD EPYC), summing to 3.6 min.", "r²SCAN single point with band energies, 2 runs (60 atoms, 12 k-points, bands at 29 k-points, cell with vacuum): 87 to 88 s each on 16 vCPUs (AMD EPYC).", "r²SCAN single point with band energies, 2 runs (10 atoms, bands at 1 k-point): 12 s (50 k-points) and 13 s (60 k-points) on 4 vCPUs (AMD EPYC).", "HSE06 single point with band energies (10 atoms, 50 k-points, bands at 4 k-points): 19 s on 16 vCPUs (AMD EPYC).", "HSE06 single point, 2 runs (40 atoms, 6 k-points, cell with vacuum): 17 to 19 min each on 16 vCPUs (AMD EPYC).", "Together these used 29 vCPU-hours.", "These runs were for 11 cuts of its faces together."]}}